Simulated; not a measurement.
{"material": "amorphous SiO₂/largely crystalline HfO₂ with an oxide layer of 75% Rb and 25% Ta", "family": "dipole layers between amorphous silica and largely crystalline hafnia", "design": {"dopant": "Ta", "codopant": "Rb", "share": 75}, "added_cations_1e14_per_cm2": {"Rb": 5.44, "Ta": 1.81}, "method": "Learned potentials made this structure. NEP89 quenched the two films, and PET-MAD relaxed them, and then, with every mass set to 25 u, melted the middle of the stack at 5000 K, held it at 3200 K for 4.5 ps, cooled it to 1400 K in 9 ps and then to 100 K, and relaxed it. r²SCAN at 500 eV (PAW, Γ point, dipole correction) then relaxed it for up to 12 steps, towards 0.12 eV/Å. Atoms tagged 0 stayed where the potentials put them, and those tagged 2 moved as one body. The undoped stacks' and crystalline oxides' values were calculated beforehand in the DFT code, with the same PAW files. A threshold shift is the vacuum step of a blank, which is the same stack with a layer of HfO₂, less this stack's.", "check_against_measurements": "This method missed its check: for six elements, differences between mean shifts were 0.32 V off, where 0.25 was allowed and predicting no change gives 0.44. That supports a large change's direction, and not its size. The other quantities are unchecked. No measured shift was compared for Rb.", "limits": "There is no silicon channel, gate metal or fixed charge, and the layer was put at the interface by hand. The potentials have no explicit long-range electrostatics. PET-MAD's energies favour large dipoles more than r²SCAN's do, so it probably exaggerates differences between layers. The slab's free faces can set its gap. The melt's height is fixed by an assumed volume for each oxide, which the added thickness mostly repeats.", "note": "This is one small glass. Its step scatters from glass to glass by 0.6 to 1.2 V, depending on the layer, so only the mean of many is a prediction. A state's shares are as the DFT code divides it among the atoms, and another division would give other shares.", "zero_of_the_shifts": "The blank only adds HfO₂ to HfO₂, which should shift nothing, yet its vacuum step lies 0.26 ± 0.05 V from that of the stack with no layer, for an unknown cause. So the zero of these shifts is unsure by about that much, and those from the blank were mostly more negative than the measured ones.", "threshold_shift_of_all_cells_V": {"mean": -1.514, "standard_error": 0.102, "cells": 122, "mean_from_the_stack_with_no_layer": -1.242}, "r2SCAN": {"vacuum_step_hafnia_less_silica_eV": -0.537, "slab_gap_eV": 4.149, "highest_filled_state_shares": {"Si": 0.04, "O": 0.93, "Hf": 0.0, "Ta": 0.0, "Rb": 0.02}, "lowest_empty_state_shares": {"Si": 0.07, "O": 0.49, "Hf": 0.09, "Ta": 0.2, "Rb": 0.15}, "threshold_shift_V": -1.545, "largest_force_left_eV_per_angstrom": 0.099, "dopants": {"Rb": {"effective_coordination_number": 5.38, "oxygen_bond_angstrom": 2.909, "share_of_its_oxygens_on_Si": 0.61, "share_of_its_oxygens_on_Hf": 0.3}, "Ta": {"effective_coordination_number": 5.12, "oxygen_bond_angstrom": 1.957, "share_of_its_oxygens_on_Si": 0.3, "share_of_its_oxygens_on_Hf": 0.5}}, "Si_O_Si_bridges": 45, "oxygens_on_one_Si": 6, "O_O_bonds": 0}, "structure_from_the_learned_potentials": {"cell_angstrom": [10.5, 10.5, 29.0], "elements": "Si Si Si O O Si O Si O O O O O Si O Si O Si O O O Si O O Si O O O O O Si Si Si O Si Si O Si O O O O Si O Si O O O O O Si Si O O O Si Si O O O Si O O Si O O O O O O O O Hf O O O Hf O O O O O O O O O O O Hf Hf O O O O Hf O Hf Hf Hf Hf Hf O O O O Hf O Hf O Hf Hf O O O O Hf O O Hf O Hf Hf Hf O O Hf Hf O Hf Hf O O O O Hf O O O O O O O O O Ta O Rb O O Rb O Rb Rb O Rb O Rb O Ta O", "tags": "1000001001111010101000100000111111001100000110100011111111101111011010001222122122122221111112211121212112121222112111222112211122122121112212211111111111111111", "positions_angstrom": [[5.247, 4.723, 12.588], [4.351, 6.326, 8.589], [2.448, 8.462, 7.74], [2.838, 4.144, 5.9], [7.627, 9.33, 5.042], [5.653, 1.527, 7.489], [5.143, 0.808, 8.824], [7.677, 0.293, 5.736], [6.146, 0.677, 6.17], [1.516, 7.35, 14.903], [7.716, 9.076, 13.937], [3.946, 6.953, 10.109], [6.058, 7.954, 11.185], [7.079, 5.138, 5.842], [8.278, 7.119, 12.196], [1.261, 4.443, 6.15], [2.357, 4.988, 10.203], [0.442, 7.311, 6.09], [4.157, 9.671, 10.548], [1.574, 8.473, 6.356], [0.241, 3.421, 5.348], [9.214, 2.897, 5.665], [10.112, 5.985, 14.211], [8.537, 1.519, 5.006], [8.112, 7.9, 5.672], [5.745, 7.101, 8.43], [7.882, 7.853, 7.293], [10.353, 6.924, 7.541], [0.682, 3.05, 10.052], [0.482, 0.368, 10.692], [0.096, 7.412, 9.071], [9.563, 10.156, 10.293], [7.084, 6.713, 11.178], [10.273, 8.471, 13.184], [7.291, 6.694, 8.282], [4.309, 4.074, 6.578], [4.494, 3.251, 12.216], [8.673, 8.632, 12.781], [3.362, 9.729, 8.088], [4.557, 2.524, 6.891], [8.149, 4.062, 5.281], [8.451, 0.153, 7.154], [8.473, 1.536, 8.023], [9.668, 8.66, 9.611], [3.788, 0.122, 9.326], [7.405, 5.312, 7.434], [1.515, 8.202, 9.056], [3.285, 7.091, 7.654], [7.002, 2.208, 8.092], [9.685, 7.836, 5.238], [4.405, 8.148, 11.203], [0.609, 7.117, 13.591], [7.877, 6.533, 9.755], [5.879, 4.804, 14.011], [1.41, 6.662, 12.221], [1.463, 1.654, 10.547], [2.975, 2.947, 12.815], [8.883, 0.91, 9.475], [2.213, 1.751, 11.998], [4.376, 4.826, 8.013], [2.441, 5.498, 11.776], [6.387, 5.254, 11.471], [3.093, 2.59, 14.354], [1.001, 4.567, 9.391], [0.984, 4.418, 7.769], [2.66, 1.271, 9.531], [3.879, 8.342, 12.669], [9.368, 2.627, 7.263], [8.678, 9.838, 11.618], [7.318, 6.586, 5.108], [1.026, 5.926, 5.512], [5.529, 4.662, 5.653], [1.523, 9.843, 19.818], [3.965, 6.338, 22.172], [6.452, 1.092, 23.931], [3.965, 9.837, 22.173], [6.684, 2.8, 19.817], [6.494, 6.338, 21.974], [1.247, 6.334, 21.995], [2.646, 3.291, 18.061], [6.451, 4.589, 23.928], [3.653, 1.084, 23.992], [5.356, 1.052, 20.26], [8.892, 8.086, 23.994], [1.207, 4.584, 23.951], [6.452, 8.094, 23.924], [9.221, 2.831, 22.18], [8.084, 2.707, 18.266], [6.744, 9.858, 19.841], [4.084, 8.066, 18.809], [7.852, 8.15, 20.056], [0.448, 5.902, 18.188], [5.458, 6.332, 18.322], [6.494, 9.845, 21.97], [2.504, 6.335, 23.575], [0.786, 1.834, 15.838], [1.517, 6.302, 19.866], [9.305, 4.481, 18.544], [10.339, 1.083, 22.474], [9.331, 1.114, 18.827], [7.745, 9.836, 23.559], [2.636, 8.066, 20.222], [1.248, 9.836, 21.994], [5.203, 2.876, 18.395], [2.685, 4.601, 20.205], [2.503, 2.833, 23.574], [7.834, 4.525, 20.018], [10.336, 4.582, 22.477], [8.164, 9.923, 18.234], [7.745, 6.336, 23.561], [2.504, 9.835, 23.575], [9.221, 9.834, 22.178], [0.118, 8.001, 20.156], [2.615, 1.164, 19.791], [6.496, 2.834, 21.972], [1.476, 2.904, 19.85], [1.801, 4.699, 15.936], [7.889, 1.073, 20.216], [7.744, 2.832, 23.56], [3.652, 8.085, 23.991], [5.083, 4.587, 22.455], [4.112, 4.654, 18.76], [6.846, 6.34, 19.84], [1.249, 2.829, 21.992], [3.967, 2.836, 22.176], [9.334, 8.208, 18.533], [4.121, 0.94, 18.423], [5.361, 8.088, 20.347], [5.082, 8.089, 22.453], [5.084, 1.087, 22.454], [2.9, 9.644, 18.278], [1.208, 8.086, 23.952], [8.891, 4.582, 23.992], [0.09, 4.596, 20.318], [10.337, 8.085, 22.477], [5.362, 4.609, 20.338], [0.146, 1.096, 20.39], [0.13, 9.972, 18.386], [1.208, 1.087, 23.951], [8.894, 1.082, 23.993], [3.942, 5.703, 12.346], [9.222, 6.335, 22.182], [3.651, 4.587, 23.99], [5.379, 9.768, 18.316], [2.26, 2.766, 16.129], [0.067, 5.894, 9.779], [4.043, 6.656, 15.036], [9.453, 4.78, 16.459], [3.52, 1.346, 16.582], [2.4, 10.065, 14.383], [9.921, 7.679, 16.647], [9.408, 10.326, 15.569], [9.147, 4.097, 12.616], [1.935, 4.185, 12.613], [5.946, 0.24, 12.589], [2.986, 6.391, 18.318], [7.443, 6.533, 15.506], [8.317, 6.366, 18.401], [0.335, 5.992, 16.158], [0.07, 2.769, 18.441]]}, "structure_after_r2SCAN": {"cell_angstrom": [10.5, 10.5, 29.0], "elements": "Si Si Si O O Si O Si O O O O O Si O Si O Si O O O Si O O Si O O O O O Si Si Si O Si Si O Si O O O O Si O Si O O O O O Si Si O O O Si Si O O O Si O O Si O O O O O O O O Hf O O O Hf O O O O O O O O O O O Hf Hf O O O O Hf O Hf Hf Hf Hf Hf O O O O Hf O Hf O Hf Hf O O O O Hf O O Hf O Hf Hf Hf O O Hf Hf O Hf Hf O O O O Hf O O O O O O O O O Ta O Rb O O Rb O Rb Rb O Rb O Rb O Ta O", "tags": "1000001001111010101000100000111111001100000110100011111111101111011010001222122122122221111112211121212112121222112111222112211122122121112212211111111111111111", "positions_angstrom": [[5.353, 4.654, 12.532], [4.351, 6.326, 8.589], [2.448, 8.462, 7.74], [2.838, 4.144, 5.9], [7.627, 9.33, 5.042], [5.653, 1.527, 7.489], [5.172, 0.774, 8.813], [7.677, 0.293, 5.736], [6.146, 0.677, 6.17], [1.595, 7.207, 14.858], [7.856, 9.065, 13.972], [3.957, 6.933, 10.112], [6.118, 7.917, 11.131], [7.079, 5.138, 5.842], [8.319, 7.122, 12.189], [1.261, 4.443, 6.15], [2.406, 4.937, 10.194], [0.442, 7.311, 6.09], [4.183, 9.637, 10.55], [1.574, 8.473, 6.356], [0.241, 3.421, 5.348], [9.214, 2.897, 5.665], [10.185, 5.857, 14.16], [8.537, 1.519, 5.006], [8.112, 7.9, 5.672], [5.745, 7.101, 8.43], [7.882, 7.853, 7.293], [10.353, 6.924, 7.541], [0.735, 3.023, 10.023], [0.524, 0.358, 10.661], [0.112, 7.399, 9.074], [9.599, 10.153, 10.282], [7.158, 6.679, 11.16], [10.361, 8.376, 13.16], [7.291, 6.694, 8.282], [4.309, 4.074, 6.578], [4.587, 3.191, 12.16], [8.761, 8.6, 12.78], [3.362, 9.729, 8.088], [4.557, 2.524, 6.891], [8.149, 4.062, 5.281], [8.451, 0.153, 7.154], [8.473, 1.536, 8.023], [9.687, 8.66, 9.598], [3.82, 0.097, 9.332], [7.405, 5.312, 7.434], [1.524, 8.201, 9.054], [3.285, 7.091, 7.654], [7.002, 2.208, 8.092], [9.685, 7.836, 5.238], [4.473, 8.113, 11.188], [0.67, 6.991, 13.543], [7.933, 6.535, 9.726], [6.026, 4.688, 13.948], [1.517, 6.61, 12.192], [1.506, 1.646, 10.531], [3.081, 2.887, 12.788], [8.892, 0.895, 9.468], [2.27, 1.719, 11.98], [4.376, 4.826, 8.013], [2.535, 5.433, 11.767], [6.446, 5.228, 11.414], [3.262, 2.474, 14.314], [1.024, 4.552, 9.4], [0.984, 4.418, 7.769], [2.714, 1.262, 9.528], [4.01, 8.291, 12.678], [9.368, 2.627, 7.263], [8.76, 9.831, 11.64], [7.318, 6.586, 5.108], [1.026, 5.926, 5.512], [5.529, 4.662, 5.653], [1.775, 9.65, 19.77], [4.238, 6.134, 22.115], [6.725, 0.888, 23.874], [4.238, 9.634, 22.117], [6.919, 2.597, 19.756], [6.767, 6.134, 21.918], [1.52, 6.13, 21.939], [2.843, 3.163, 17.993], [6.724, 4.385, 23.872], [3.925, 0.88, 23.935], [5.604, 0.84, 20.183], [9.165, 7.882, 23.938], [1.479, 4.381, 23.895], [6.725, 7.89, 23.868], [9.494, 2.627, 22.123], [8.318, 2.511, 18.206], [6.986, 9.66, 19.777], [4.325, 7.864, 18.766], [8.105, 7.956, 20.018], [0.661, 5.758, 18.115], [5.7, 6.134, 18.265], [6.767, 9.641, 21.914], [2.776, 6.131, 23.518], [0.898, 1.739, 15.731], [1.767, 6.105, 19.81], [9.533, 4.284, 18.504], [10.612, 0.879, 22.418], [9.573, 0.914, 18.788], [8.018, 9.632, 23.502], [2.895, 7.865, 20.177], [1.521, 9.632, 21.937], [5.422, 2.665, 18.334], [2.945, 4.406, 20.16], [2.776, 2.63, 23.518], [8.086, 4.313, 19.974], [10.609, 4.379, 22.42], [8.405, 9.721, 18.191], [8.017, 6.132, 23.505], [2.776, 9.631, 23.519], [9.494, 9.63, 22.121], [0.382, 7.802, 20.119], [2.866, 0.984, 19.708], [6.769, 2.63, 21.915], [1.724, 2.717, 19.794], [1.952, 4.546, 15.865], [8.136, 0.879, 20.163], [8.017, 2.628, 23.504], [3.925, 7.881, 23.934], [5.356, 4.384, 22.399], [4.351, 4.458, 18.703], [7.082, 6.135, 19.795], [1.522, 2.625, 21.936], [4.24, 2.632, 22.119], [9.57, 8.005, 18.531], [4.357, 0.73, 18.351], [5.624, 7.893, 20.28], [5.355, 7.885, 22.396], [5.357, 0.884, 22.398], [3.142, 9.444, 18.237], [1.48, 7.883, 23.895], [9.163, 4.378, 23.936], [0.349, 4.41, 20.241], [10.61, 7.882, 22.42], [5.62, 4.406, 20.268], [0.408, 0.894, 20.326], [0.377, 9.761, 18.343], [1.481, 0.883, 23.895], [9.167, 0.878, 23.937], [4.046, 5.642, 12.327], [9.495, 6.131, 22.126], [3.924, 4.383, 23.933], [5.626, 9.564, 18.228], [2.404, 2.611, 16.085], [0.119, 5.894, 9.779], [4.145, 6.547, 14.999], [9.613, 4.602, 16.401], [3.64, 1.168, 16.542], [2.496, 9.986, 14.152], [10.041, 7.506, 16.602], [9.777, 10.031, 15.589], [8.804, 3.541, 14.043], [2.062, 4.139, 12.642], [6.03, 0.17, 12.615], [3.219, 6.197, 18.266], [7.526, 6.621, 15.578], [8.549, 6.164, 18.38], [0.488, 5.853, 16.104], [0.31, 2.569, 18.385]]}, "run_times": ["melt and quench of 2 cells with the learned potential PET-MAD, 64 runs (160 atoms): 2,483 to 6,581 s each on 4 vCPUs (AMD EPYC, Intel Xeon).", "r²SCAN relaxation, 122 runs (160 atoms): 119 to 1,539 s each on 16 vCPUs (AMD EPYC, Intel Xeon).", "HSE06 single point, 3 runs (160 atoms): 380 to 467 s each on 16 vCPUs (AMD EPYC)."]}